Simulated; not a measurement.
{"formula": "VZn2", "space_group": "I4/mmm", "property": "Bader charges", "method": {"name": "r²SCAN, with Bader's analysis of the density", "program": "our DFT code", "known_error": "In our tests on over 100 crystals, our DFT code's and VASP's mean charges of an element differed by 0.01 e in the median, and by about 0.3 e at most, in perchlorates, where our DFT code's match a calculation with all the electrons."}, "notes": ["A Bader charge is not an oxidation state: in a salt it's usually smaller, and in an alloy it also counts how the atoms share the space.", "Our own script averages the atoms' charges, and gives any maximum of the density on a bond between two like atoms of a non-metal or metalloid to those atoms.", "Electrons between the atoms, as in an electride, count as an atom's unless the density has a maximum there.", "The remaining notes are on the crystal's structure and ground state.", "r²SCAN's large moments on V made several metals' volumes over 5% too large in our tests."], "caution": "The crystal's structure or ground state is in some doubt; see the notes after the results.", "values": {"mean_charges_e": {"V": 0.62, "Zn": -0.31}, "mean_basin_volumes_Å3": {"V": 12.2, "Zn": 14.6}}, "structure": {"cell": {"a": 2.627, "c": 12.012}, "sites": [["V", "2a", 0, 0, 0], ["Zn", "4e", 0, 0, 0.3327]], "relaxed_in": "r²SCAN", "starting_structure": "a calculated one from the Alexandria database"}, "ground_state": {"method": "r²SCAN", "program": "our DFT code", "energy_above_hull_meV_per_atom": 0, "magnetic_order": "antiferromagnetic"}, "notes_on_the_results": {"notes": ["The remaining notes are on the crystal's structure and ground state.", "Only some starts reach its moments, and DFT often gives such a metal moments that the real one lacks, so this one's may not be real.", "In its magnetic order, a distortion strains the crystal by up to 1.0%, which is averaged out in the structure that is given."]}, "run_times": {"this_property": ["Our DFT code, r²SCAN single point with Bader charges (6 atoms, 1,080 k-points, spin-polarised): 83 s on 4 vCPUs (AMD EPYC)."]}}